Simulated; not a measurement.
{"series": "GaN with 4 X on cation sites and 4 Sn on cation sites, in a cell of 48 formula units, stress-free", "what_changes": "the element X", "about": "These values are gathered from the members' own records, and the series may have further members that aren't given here. A pair of members is compared in the methods that have both. The methods disagree on it if two put it in opposite orders, each by more than any stated margin, and it's otherwise too close to tell if one is within that margin. Signs are counted likewise. A percentage is null where the mean size is within the margin. Agreement between methods doesn't show that they're right.", "quantities": [{"quantity": "the rock salt phase's energy over the wurtzite phase's, in meV per formula unit", "methods_and_checks": ["DFT, from structures that the learned potential PET-MAD proposed. Each semilocal functional has its own relaxations, and any other method is a single point on those of r²SCAN+rVV10. Rock salt's cations are always quasi-random. The nearest checks against measurements follow, for r²SCAN+rVV10. The dopant's share past which rock salt is lower than wurtzite, against where it first appears in films: 33% off on 4 values (mark 25%). This missed our marks. It's 49% against 35 to 40% in AlScN, 37% against 58% in ZnMgO, and 19% against 30% in AlCrN."], "members": [{"member": "Be", "r²SCAN+rVV10": 802.6, "r²SCAN": 848.7, "PBEsol": 772.0, "LDA": 789.7, "HSE06": 857.9}, {"member": "Mg", "r²SCAN+rVV10": 709.3, "r²SCAN": 764.2, "PBEsol": 684.2, "LDA": 696.9, "HSE06": 775.7}, {"member": "Ca", "note": "Its own record lists a doubt. In r²SCAN, the rock salt phase distorted past our own limit of 0.40 Å rms. In PBEsol, the rock salt phase distorted past our own limit of 0.40 Å rms.", "r²SCAN+rVV10": 657.3, "LDA": 636.0, "HSE06": 730.0}, {"member": "Sr", "note": "No value, as the rock salt phase distorted past our own limit of 0.40 Å rms."}, {"member": "Zn", "r²SCAN+rVV10": 783.0, "r²SCAN": 838.6, "PBEsol": 761.4, "LDA": 779.3, "HSE06": 849.0}], "agreement": {"margin": 2.0, "all methods": {"on_each_member's_sign": {"agree": 4, "disagree": 0}, "on_each_pair's_order": {"agree": 6, "disagree": 0}}, "LDA against r²SCAN+rVV10": {"on_each_member's_sign": {"agree": 4, "disagree": 0}, "on_each_pair's_order": {"agree": 6, "disagree": 0}, "mean_difference": -12.6, "mean_absolute_difference_as_percent_of_the_mean_size": 1.7, "mean_absolute_difference_in_changes_between_members_as_percent_of_their_mean_size": 10.5}, "HSE06 against r²SCAN+rVV10": {"on_each_member's_sign": {"agree": 4, "disagree": 0}, "on_each_pair's_order": {"agree": 6, "disagree": 0}, "mean_difference": 65.1, "mean_absolute_difference_as_percent_of_the_mean_size": 8.8, "mean_absolute_difference_in_changes_between_members_as_percent_of_their_mean_size": 10.3}, "r²SCAN against r²SCAN+rVV10": {"on_each_member's_sign": {"agree": 3, "disagree": 0}, "on_each_pair's_order": {"agree": 3, "disagree": 0}, "mean_difference": 52.2, "mean_absolute_difference_as_percent_of_the_mean_size": 6.8, "mean_absolute_difference_in_changes_between_members_as_percent_of_their_mean_size": 10.2}, "PBEsol against r²SCAN+rVV10": {"on_each_member's_sign": {"agree": 3, "disagree": 0}, "on_each_pair's_order": {"agree": 3, "disagree": 0}, "mean_difference": -25.8, "mean_absolute_difference_as_percent_of_the_mean_size": 3.4, "mean_absolute_difference_in_changes_between_members_as_percent_of_their_mean_size": 9.6}}}, {"quantity": "the wurtzite phase's gap, in eV", "methods_and_checks": ["DFT, from structures that the learned potential PET-MAD proposed. Each semilocal functional has its own relaxations, and any other method is a single point on those of r²SCAN+rVV10. The gap counts a defect's level. The nearest checks against measurements follow. The HSE06 gap, against AlScN, AlBN, AlYN and ZnMgO films: 12% off on 13 values (mark 10%); the changes are 39% off; 7 of 8 go the right way. This missed our marks."], "members": [{"member": "Be", "r²SCAN+rVV10": 1.79, "r²SCAN": 1.79, "PBEsol": 1.35, "LDA": 1.5, "HSE06": 2.63}, {"member": "Mg", "r²SCAN+rVV10": 1.67, "r²SCAN": 1.67, "PBEsol": 1.23, "LDA": 1.39, "HSE06": 2.52}, {"member": "Ca", "r²SCAN+rVV10": 1.53, "r²SCAN": 1.53, "PBEsol": 1.12, "LDA": 1.28, "HSE06": 2.42}, {"member": "Sr", "r²SCAN+rVV10": 1.25, "r²SCAN": 1.24, "PBEsol": 0.84, "LDA": 1.0, "HSE06": 2.14}, {"member": "Zn", "r²SCAN+rVV10": 1.42, "r²SCAN": 1.43, "PBEsol": 1.01, "LDA": 1.16, "HSE06": 2.31}], "agreement": {"margin": 0.03, "all methods": {"on_each_member's_sign": {"agree": 5, "disagree": 0}, "on_each_pair's_order": {"agree": 10, "disagree": 0}}, "r²SCAN against r²SCAN+rVV10": {"on_each_member's_sign": {"agree": 5, "disagree": 0}, "on_each_pair's_order": {"agree": 10, "disagree": 0}, "mean_difference": 0.0, "mean_absolute_difference_as_percent_of_the_mean_size": 0.3, "mean_absolute_difference_in_changes_between_members_as_percent_of_their_mean_size": 3.0}, "PBEsol against r²SCAN+rVV10": {"on_each_member's_sign": {"agree": 5, "disagree": 0}, "on_each_pair's_order": {"agree": 10, "disagree": 0}, "mean_difference": -0.422, "mean_absolute_difference_as_percent_of_the_mean_size": 27.5, "mean_absolute_difference_in_changes_between_members_as_percent_of_their_mean_size": 6.8}, "LDA against r²SCAN+rVV10": {"on_each_member's_sign": {"agree": 5, "disagree": 0}, "on_each_pair's_order": {"agree": 10, "disagree": 0}, "mean_difference": -0.266, "mean_absolute_difference_as_percent_of_the_mean_size": 17.4, "mean_absolute_difference_in_changes_between_members_as_percent_of_their_mean_size": 8.3}, "HSE06 against r²SCAN+rVV10": {"on_each_member's_sign": {"agree": 5, "disagree": 0}, "on_each_pair's_order": {"agree": 10, "disagree": 0}, "mean_difference": 0.872, "mean_absolute_difference_as_percent_of_the_mean_size": 56.9, "mean_absolute_difference_in_changes_between_members_as_percent_of_their_mean_size": 10.5}}}, {"quantity": "the barrier to uniform reversal by the layered hexagonal structure, in meV per formula unit", "methods_and_checks": ["DFT, from structures that the learned potential PET-MAD proposed. Each semilocal functional has its own relaxations, and any other method is a single point on those of r²SCAN+rVV10. A barrier is its top over the starting state, so it leaves out the larger climb from any lower structure on the way. Barriers have no measured values. The nearest checks against measurements follow, for r²SCAN+rVV10. The steepest slope of a uniform reversal's energy against its polarisation, in stress-free cells, against alloy films' coercive fields: 4.0 times as large on 9 values (mark 50%). This missed our marks. In clamped AlScN it's 6 times. Films switch by nuclei and moving walls. That slope's relative changes, against those of coercive fields: the changes are 39% off; 12 of 14 go the right way. This met our marks."], "members": [{"member": "Be", "r²SCAN+rVV10": 426.7, "r²SCAN": 429.0, "PBEsol": 409.5, "LDA": 426.2, "HSE06": 424.3}, {"member": "Mg", "r²SCAN+rVV10": 400.8, "r²SCAN": 407.7, "PBEsol": 383.8, "LDA": 397.4, "HSE06": 404.4}, {"member": "Ca", "r²SCAN+rVV10": 388.8, "r²SCAN": 397.0, "PBEsol": 367.6, "LDA": 378.8, "HSE06": 396.4}, {"member": "Sr", "r²SCAN+rVV10": 423.2, "r²SCAN": 429.1, "PBEsol": 396.1, "LDA": 410.7, "HSE06": 428.7}, {"member": "Zn", "r²SCAN+rVV10": 422.8, "r²SCAN": 428.1, "PBEsol": 405.1, "LDA": 421.4, "HSE06": 423.9}], "agreement": {"margin": 2.0, "all methods": {"on_each_member's_sign": {"agree": 5, "disagree": 0}, "on_each_pair's_order": {"agree": 7, "disagree": 2, "too_close_to_tell": 1}}, "r²SCAN against r²SCAN+rVV10": {"on_each_member's_sign": {"agree": 5, "disagree": 0}, "on_each_pair's_order": {"agree": 7, "disagree": 0, "too_close_to_tell": 3}, "mean_difference": 5.72, "mean_absolute_difference_as_percent_of_the_mean_size": 1.4, "mean_absolute_difference_in_changes_between_members_as_percent_of_their_mean_size": 13.6}, "PBEsol against r²SCAN+rVV10": {"on_each_member's_sign": {"agree": 5, "disagree": 0}, "on_each_pair's_order": {"agree": 9, "disagree": 0, "too_close_to_tell": 1}, "mean_difference": -20.0, "mean_absolute_difference_as_percent_of_the_mean_size": 4.9, "mean_absolute_difference_in_changes_between_members_as_percent_of_their_mean_size": 24.6}, "LDA against r²SCAN+rVV10": {"on_each_member's_sign": {"agree": 5, "disagree": 0}, "on_each_pair's_order": {"agree": 9, "disagree": 0, "too_close_to_tell": 1}, "mean_difference": -5.56, "mean_absolute_difference_as_percent_of_the_mean_size": 1.3, "mean_absolute_difference_in_changes_between_members_as_percent_of_their_mean_size": 33.2}, "HSE06 against r²SCAN+rVV10": {"on_each_member's_sign": {"agree": 5, "disagree": 0}, "on_each_pair's_order": {"agree": 7, "disagree": 1, "too_close_to_tell": 2}, "mean_difference": 3.08, "mean_absolute_difference_as_percent_of_the_mean_size": 1.0, "mean_absolute_difference_in_changes_between_members_as_percent_of_their_mean_size": 24.8}}}, {"quantity": "the barrier on the lowest free path found, in meV per formula unit", "methods_and_checks": ["DFT, from structures that the learned potential PET-MAD proposed. Each semilocal functional has its own relaxations, and any other method is a single point on those of r²SCAN+rVV10. A barrier is its top over the starting state, so it leaves out the larger climb from any lower structure on the way. On a free path the rows of atoms needn't reverse in step, so its barrier depends on the cell's size. The main method is r²SCAN+rVV10. The other methods have only the saddle that is highest in the main one. Barriers have no measured values. The nearest checks against measurements follow, for r²SCAN+rVV10. The steepest slope of a uniform reversal's energy against its polarisation, in stress-free cells, against alloy films' coercive fields: 4.0 times as large on 9 values (mark 50%). This missed our marks. In clamped AlScN it's 6 times. Films switch by nuclei and moving walls. That slope's relative changes, against those of coercive fields: the changes are 39% off; 12 of 14 go the right way. This met our marks."], "members": [{"member": "Be", "r²SCAN+rVV10": 112.8, "r²SCAN": 106.8, "PBEsol": 106.2, "LDA": 113.3, "HSE06": 103.6}, {"member": "Mg", "r²SCAN+rVV10": 111.0, "r²SCAN": 105.3, "PBEsol": 104.3, "LDA": 111.3, "HSE06": 102.3}, {"member": "Ca", "r²SCAN+rVV10": 97.6, "r²SCAN": 92.8, "PBEsol": 91.7, "LDA": 97.8, "HSE06": 89.7}, {"member": "Sr", "r²SCAN+rVV10": 92.9, "r²SCAN": 88.8, "PBEsol": 87.2, "LDA": 92.4, "HSE06": 86.3}, {"member": "Zn", "r²SCAN+rVV10": 114.6, "r²SCAN": 108.5, "PBEsol": 107.5, "LDA": 115.2, "HSE06": 104.9}], "agreement": {"margin": 2.0, "all methods": {"on_each_member's_sign": {"agree": 5, "disagree": 0}, "on_each_pair's_order": {"agree": 8, "disagree": 0, "too_close_to_tell": 2}}, "r²SCAN against r²SCAN+rVV10": {"on_each_member's_sign": {"agree": 5, "disagree": 0}, "on_each_pair's_order": {"agree": 8, "disagree": 0, "too_close_to_tell": 2}, "mean_difference": -5.34, "mean_absolute_difference_as_percent_of_the_mean_size": 5.0, "mean_absolute_difference_in_changes_between_members_as_percent_of_their_mean_size": 8.9}, "PBEsol against r²SCAN+rVV10": {"on_each_member's_sign": {"agree": 5, "disagree": 0}, "on_each_pair's_order": {"agree": 8, "disagree": 0, "too_close_to_tell": 2}, "mean_difference": -6.4, "mean_absolute_difference_as_percent_of_the_mean_size": 6.1, "mean_absolute_difference_in_changes_between_members_as_percent_of_their_mean_size": 6.1}, "LDA against r²SCAN+rVV10": {"on_each_member's_sign": {"agree": 5, "disagree": 0}, "on_each_pair's_order": {"agree": 8, "disagree": 0, "too_close_to_tell": 2}, "mean_difference": 0.22, "mean_absolute_difference_as_percent_of_the_mean_size": 0.4, "mean_absolute_difference_in_changes_between_members_as_percent_of_their_mean_size": 4.3}, "HSE06 against r²SCAN+rVV10": {"on_each_member's_sign": {"agree": 5, "disagree": 0}, "on_each_pair's_order": {"agree": 8, "disagree": 0, "too_close_to_tell": 2}, "mean_difference": -8.42, "mean_absolute_difference_as_percent_of_the_mean_size": 8.0, "mean_absolute_difference_in_changes_between_members_as_percent_of_their_mean_size": 12.8}}}, {"quantity": "the polarisation that reverses by the layered hexagonal structure, in μC/cm²", "methods_and_checks": ["DFT, from structures that the learned potential PET-MAD proposed. Each semilocal functional has its own relaxations, and any other method is a single point on those of r²SCAN+rVV10. The nearest checks against measurements follow, for r²SCAN+rVV10. The polarisation, against the remanent one of AlScN, AlBN, AlYN, AlGdN, GaScN and ZnMgO films: 7% off on 15 values (mark 10%); the changes are 37% off; 6 of 6 go the right way. This met our marks."], "members": [{"member": "Be", "r²SCAN+rVV10": 133.6, "r²SCAN": 133.0, "PBEsol": 133.4, "LDA": 136.1}, {"member": "Mg", "r²SCAN+rVV10": 129.7, "r²SCAN": 129.1, "PBEsol": 129.3, "LDA": 132.0}, {"member": "Ca", "r²SCAN+rVV10": 126.3, "r²SCAN": 125.7, "PBEsol": 126.0, "LDA": 128.6}, {"member": "Sr", "r²SCAN+rVV10": 125.2, "r²SCAN": 124.5, "PBEsol": 124.8, "LDA": 127.4}, {"member": "Zn", "r²SCAN+rVV10": 130.7, "r²SCAN": 130.0, "PBEsol": 130.4, "LDA": 133.2}], "agreement": {"margin": 0.3, "all methods": {"on_each_member's_sign": {"agree": 5, "disagree": 0}, "on_each_pair's_order": {"agree": 10, "disagree": 0}}, "r²SCAN against r²SCAN+rVV10": {"on_each_member's_sign": {"agree": 5, "disagree": 0}, "on_each_pair's_order": {"agree": 10, "disagree": 0}, "mean_difference": -0.64, "mean_absolute_difference_as_percent_of_the_mean_size": 0.5, "mean_absolute_difference_in_changes_between_members_as_percent_of_their_mean_size": 1.4}, "PBEsol against r²SCAN+rVV10": {"on_each_member's_sign": {"agree": 5, "disagree": 0}, "on_each_pair's_order": {"agree": 10, "disagree": 0}, "mean_difference": -0.32, "mean_absolute_difference_as_percent_of_the_mean_size": 0.2, "mean_absolute_difference_in_changes_between_members_as_percent_of_their_mean_size": 2.4}, "LDA against r²SCAN+rVV10": {"on_each_member's_sign": {"agree": 5, "disagree": 0}, "on_each_pair's_order": {"agree": 10, "disagree": 0}, "mean_difference": 2.36, "mean_absolute_difference_as_percent_of_the_mean_size": 1.8, "mean_absolute_difference_in_changes_between_members_as_percent_of_their_mean_size": 3.8}}}]}